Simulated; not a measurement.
{"formula": "Pr2O3", "space_group": "P-3m1", "property": "a U for most anions' p and metals' d shells, and the gap", "method": {"name": "ACBN0, starting from the crystal as relaxed in r²SCAN", "program": "Octopus 16.4; Quantum ESPRESSO 7.5", "run_in": "PBEsol+U by ACBN0", "as_run": ["Octopus calculated a U, less its J, for each shell below, from its own orbitals and occupations by ACBN0, self-consistently in PBEsol, without spin or spin–orbit coupling and with no atom moved."], "by_quantity": ["band gap: PBEsol with ACBN0's U's"], "in_general": "ACBN0 gives most anions' p shells and most metals' filled or filling d shells a U, from their Hartree–Fock energy, self-consistently in PBEsol without spin–orbit coupling. Its orbitals aren't orthogonalised, which can change gaps by 1 eV. A magnet starts from its ground state's order, and its orbitals' states aren't searched. On 67 crystals, four magnetic, our tests missed measured gaps by 0.5 eV on average, and by up to 2.4. Octopus calculates the U's and the bands, and Quantum ESPRESSO checks the gap with the same U's. Our own scripts read the gaps from them.", "caveats": ["A structure of 1926 has it in P321. This is the accepted one, in P-3m1.", "Our PAW files hold the 4f electrons of Pr in the core, as those of a trivalent ion, so its 4f moments and levels are left out unless a method treats that shell by name."]}, "notes": ["Octopus calculated a U, less its J, for each shell below, from its own orbitals and occupations by ACBN0, self-consistently in PBEsol, without spin or spin–orbit coupling and with no atom moved.", "The band edges were sought on the k-mesh, and at the ground state's own edges and nearest valleys.", "The 4f electrons of Pr are held in the core, so their levels are left out of the gap.", "The pseudopotential of Pr was made with PBE."], "structure": {"cell": {"a": 3.895, "c": 6.087}, "sites": [["Pr", "2d", "1/3", "2/3", 0.2475], ["O", "1a", 0, 0, 0], ["O", "2d", "1/3", "2/3", 0.6453]], "relaxed_in": "r²SCAN", "starting_structure": "a calculated one from the Materials Project"}, "values": {"band_gap_by_ACBN0_in_eV": 5.71, "mean_U_of_the_most_electronegative_anion's_p_shell_by_ACBN0_in_eV": 7.6}, "notes_on_the_results": {"notes": ["Hubbard U: O1 2p 8.19 and O2 2p 7.28 eV. No other shell gets one. A state counts towards a U by its share on that shell, so the U is smaller, often by half, where the shell's band mixes with another.", "Band gap: those U's give 5.71 eV (Quantum ESPRESSO, which checks it, gives 5.66 eV). It is indirect, and the least direct one is 5.83 eV. In plain PBEsol, on the same structure, the gap is 3.73 eV."]}, "run_times": {"this_calculation": ["Octopus, PBEsol ACBN0 self-consistent DFT+U ground state with a second run without U (5 atoms, 4×4×4 k-mesh, 24×24×36 real-space grid): 2.8 min on 16 vCPUs (Intel Xeon)."]}}